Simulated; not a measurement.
{"material": "amorphous Al₈₀Mg₁₄Zr₆ oxide", "nominal_atomic_percent": {"Al": 32.52, "Mg": 5.69, "O": 59.35, "Zr": 2.44}, "how_its_cells_were_made": "The learned potential PET-MAD-S 1.6 cooled 6 melts of about 98 atoms (starting temperature 3000 to 3300 K) at 66 to 73 K/ps, with its pressure corrected to DFT's, to 45% of their starting temperature, and then to 300 K in a few ps. VASP, in r²SCAN+rVV10 without spin, then relaxed each glass's atoms and volume at 0 K. Springs kept the hot anions from pairing. So fast a quench leaves more disorder than a real glass has, and the composition may really crystallise or unmix.", "cells": 6, "density": {"method": "The volume that VASP's r²SCAN+rVV10 gave after the learned potential's quench.", "known_error": "It was 4% from the measured density (root mean square) in 45 oxide glasses and dense films.", "g_per_cm3": 3.29}, "thermal_conductivity": {"method": "Calculated by the harmonic theory of Allen and Feldman, in r²SCAN+rVV10 without spin, by our plane-wave PAW DFT code. That relaxed each cell's atoms again at its volume, to 0.003 eV/Å, and found its force constants by perturbation theory, at 500 eV and Γ. They were interpolated to 4×4×4 wavevectors, with the long-ranged forces of the Born charges. A mode's diffusivity sums its couplings to the others by the heat flux, and we gave that sum's delta function a Gaussian's standard deviation of 1.5 meV, which is four spacings of the lower half of the modes. The modes have Bose–Einstein statistics, and the structure is frozen at every temperature. Anharmonicity, the long free paths of sound waves, any electrons' heat and a film's interfaces are left out.", "known_error": "It usually reads low, and it failed its check on films. For about 55 bulk oxide glasses at room temperature, it gave a median 0.8 of the measured value, and 0.65 to 1.1 for eight in ten. About a quarter of those were measured as diffusivities, which we multiplied by our own heat capacities. For 19 oxide and nitride films the median was 0.8 too, but that range was 0.5 to 1.6, and it predicted the changes between one laboratory's films no better than assuming none. In–Zn and In–Ga–Zn oxides read 0.45 to 0.75, and no oxide of Hf or Zr could be checked. Other temperatures are nearly unchecked, and the cold values can be much lower still, as Si₃N₄'s was at 100 K.", "numerical_tests": "In tests on three to fourteen oxide cells each, other k-points, a higher cutoff or HSE06 moved the value at 300 K by under 2%. Twice the atoms moved Al₂O₃'s by 2%, and SiO₂'s by −1 ± 8%. VASP's force constants, with our own sum, agreed within 3% in two cells.", "at_300_k_w_per_m_k": 1.42, "its_standard_error_over_the_cells": 0.02, "by_cell_at_300_k_w_per_m_k": {"1": 1.51, "2": 1.4, "3": 1.44, "4": 1.43, "5": 1.36, "6": 1.38}, "thermal_diffusivity_at_300_k_mm2_per_s": 0.574, "by_temperature_w_per_m_k": {"100 K": 0.545, "150 K": 0.864, "200 K": 1.11, "250 K": 1.29, "300 K": 1.42, "400 K": 1.59, "500 K": 1.69, "600 K": 1.74}}, "minimum_thermal_conductivity": {"method": "Cahill and Pohl's formula, for comparison, with the speeds of sound from Voigt's averages of VASP's r²SCAN+rVV10 elastic constants. For those a learned potential proposed how the ions follow a strain.", "known_error": "For about 75 oxides and nitrides, the value at 300 K was a median 1.0 times the measured one, and 0.7 to 1.6 for eight in ten. Such cells' Young's moduli average about a fifth under the measured ones, so the speeds are probably a tenth low.", "longitudinal_and_transverse_speeds_km_per_s": [7.52, 4.1], "at_300_k_w_per_m_k": 1.4, "at_high_temperature_w_per_m_k": 1.8}, "thermodynamics": {"method": "Our harmonic sums over the same r²SCAN+rVV10 modes of our DFT code, at constant volume.", "known_error": "They weren't checked against measurements. They leave out anharmonicity, expansion, the glass transition and the configurational entropy.", "heat_capacity_j_per_g_k": {"100 K": 0.223, "150 K": 0.391, "200 K": 0.538, "250 K": 0.659, "300 K": 0.753, "400 K": 0.882, "500 K": 0.96, "600 K": 1.01}, "vibrational_entropy_at_300_k_j_per_k_and_mole_of_atoms": 13.8, "zero_point_energy_mev_per_atom": 87.7}, "vibrations": {"method": "Our sums over the same harmonic r²SCAN+rVV10 modes and Allen–Feldman diffusivities of our DFT code, with the cells pooled. A participation ratio is 1 where all atoms share a mode's energy equally.", "known_error": "They weren't checked against measurements. In four cells of various glasses, VASP's wavenumbers agreed within about 5 cm⁻¹ (root mean square). So small a cell describes the lowest band poorly, and overstates a localised mode's participation ratio.", "columns": ["per cent of the modes", "their mean diffusivity in mm²/s", "per cent of the conductivity at 300 K", "their mean participation ratio at Γ", "per cent of the infrared intensity at Γ, by the Born charges of every cell"], "by_wavenumber_per_cm": {"0 to 50": [0.3, 2.219, 1.9, null, 0.0], "50 to 100": [2.4, 1.098, 6.8, 0.28, 0.6], "100 to 150": [4.7, 0.768, 9.3, 0.41, 0.9], "150 to 200": [6.4, 0.691, 11.1, 0.46, 1.5], "200 to 250": [7.4, 0.671, 11.9, 0.48, 2.8], "250 to 300": [7.8, 0.648, 11.6, 0.49, 3.5], "300 to 350": [7.7, 0.625, 10.5, 0.5, 4.9], "350 to 400": [7.1, 0.591, 8.5, 0.5, 5.3], "400 to 450": [6.5, 0.548, 6.8, 0.48, 5.9], "450 to 500": [6.2, 0.502, 5.4, 0.45, 5.8], "500 to 550": [6.0, 0.448, 4.3, 0.45, 7.8], "550 to 600": [5.9, 0.379, 3.2, 0.41, 8.6], "600 to 650": [5.4, 0.328, 2.4, 0.38, 9.0], "650 to 700": [5.1, 0.28, 1.7, 0.34, 10.7], "700 to 750": [4.9, 0.262, 1.3, 0.3, 8.6], "750 to 800": [4.8, 0.255, 1.1, 0.27, 10.0], "800 to 850": [4.5, 0.254, 0.9, 0.24, 6.2], "850 to 900": [3.7, 0.253, 0.7, 0.21, 4.4], "900 to 950": [2.5, 0.252, 0.4, 0.14, 2.7], "950 to 1000": [0.8, 0.254, 0.1, 0.07, 0.7], "1000 to 1050": [0.1, 0.061, 0.0, 0.04, 0.0]}}, "dielectric_response": {"method": "Perturbation theory in r²SCAN+rVV10 by our DFT code, on a shifted 2×2×2 mesh, with the ions' part from the harmonic modes at Γ. One soft mode can dominate that part in a cell, so these are medians over every cell.", "known_error": "These weren't themselves checked against measurements. In 356 oxide cells both constants were a median 2% above those of a method in VASP, whose static constant erred by about 25% against measured oxides. That one was 1.6 to 1.8 times too high for five of nine films with much La or Zr, and only 0.4 to 0.6 of the four highest measured constants, those of Nb₂O₅, SrTa₂O₆, LaLuO₃ and a bismuth borate.", "electronic_dielectric_constant": 2.91, "static_dielectric_constant": 9.36, "mean_born_charges_e": {"Al": 2.74, "Mg": 2.03, "O": -1.87, "Zr": 4.47}}, "run_times": ["r²SCAN+rVV10 relaxation, perturbation theory with a field and Allen–Feldman sums in our DFT code, 6 runs (98 to 99 atoms): 333 to 398 s each on 16 vCPUs (AMD EPYC)."]}